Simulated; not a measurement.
{"formula": "Hf3TiRh4", "space_group": "P4/mmm", "property": "electric field gradients and quadrupole couplings", "method": {"name": "r²SCAN", "program": "dft", "known_error": "In our tests on 74 crystals, 83 quadrupole couplings of various elements lay typically 10% from the measured ones, and within 25% four times in five, though small ones can be far off."}, "notes": ["The gradients are for atoms at rest. Vzz is the tensor's principal value of largest size. A coupling is the size of eQVzz/h, for the isotope's tabulated quadrupole moment Q (Stone, IAEA, INDC(NDS)-0833, 2021). A site's number counts its element's sites in the structure's order.", "Spin–orbit coupling is left out, which can move the gradients at and beside Hf. In our tests it moved some heavy elements' by next to nothing, and Bi's in Bi₂Se₃ by over half."], "structure": {"cell": {"a": 3.154, "c": 13.331}, "sites": [["Hf", "1a", 0, 0, 0], ["Hf", "2g", 0, 0, 0.2584], ["Ti", "1b", 0, 0, 0.5], ["Rh", "2h", 0.5, 0.5, 0.1323], ["Rh", "2h", 0.5, 0.5, 0.3876]], "relaxed_in": "r²SCAN", "starting_structure": "a calculated one from the Alexandria database"}, "values": {"sites": {"Hf1": {"Vzz_1e21_V_per_m2": -7.43, "asymmetry": 0.0, "isotope": "177Hf", "quadrupole_coupling_size_MHz": 605, "highest_NQR_line_MHz": 130}, "Hf2": {"Vzz_1e21_V_per_m2": -2.63, "asymmetry": 0.0, "isotope": "177Hf", "quadrupole_coupling_size_MHz": 215, "highest_NQR_line_MHz": 46.0}, "Ti": {"Vzz_1e21_V_per_m2": 0.36, "asymmetry": 0.0, "Vzz_axis": "along c", "isotope": "49Ti", "quadrupole_coupling_size_MHz": 2.18, "highest_NQR_line_MHz": 0.467}, "Rh1": {"Vzz_1e21_V_per_m2": 1.8, "asymmetry": 0.0}, "Rh2": {"Vzz_1e21_V_per_m2": -2.6, "asymmetry": 0.0}}}, "ground_state": {"method": "r²SCAN", "program": "dft", "energy_above_hull_meV_per_atom": 82, "magnetic_order": "none"}, "notes_on_the_results": {"notes": ["At Hf1, Hf2, Rh1 and Rh2, a coarser mesh of k-points may change the gradient by up to a quarter, or by 0.04 × 10²¹ V/m² where it is small."]}, "run_times": {"this_property": ["r²SCAN single point with electric field gradients (8 atoms, 2,888 k-points): 19 s on 16 vCPUs (AMD EPYC).", "r²SCAN single point with electric field gradients (8 atoms, 1,452 k-points): 45 s on 4 vCPUs (AMD EPYC).", "Together these used 8.1 vCPU-minutes."]}}